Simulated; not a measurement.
{"formula": "LiTlAgCl3", "space_group": "P2_1/m", "property": "spin–orbit splittings at the band edges", "method": {"name": "r²SCAN with spin–orbit coupling", "program": "dft", "known_error": "In our tests on 11 semiconductors with no atom heavier than tellurium, r²SCAN's split-off energies were typically 5% under the measured ones (in Carrier and Wei, arXiv:cond-mat/0403409), while its gaps are usually too narrow, and its spin splittings have had only one test against measurement (Sakano et al., arXiv:1205.3005)."}, "notes": ["The bands, and so the gap, were made self-consistent with spin–orbit coupling, with no atom moved.", "The crystal has an inversion, which with time reversal keeps every level twofold, so no band's spins are split.", "Coordinates of k are in the reciprocal axes of the conventional cell.", "The remaining notes are on the crystal's structure and ground state.", "r²SCAN+rVV10 puts Cu's and Ag's filled d levels too high, so such a compound's gap is typically 1 to 2 eV too narrow, and can close."], "caution": "The crystal's structure or ground state is in some doubt; see the notes after the results.", "values": {"r²SCAN_gap_without_the_coupling_eV": 3.39, "r²SCAN_gap_with_the_coupling_eV": 3.3, "valence_top_at": "near k = (0.42, 0.15, −0.04)", "conduction_bottom_at": "zone-boundary point k = (0.5, 0, −0.5)", "valence_spin_splitting_meV": 0, "valence_spin_splitting_coefficient_α_eV_Å": 0, "conduction_spin_splitting_meV": 0, "conduction_spin_splitting_coefficient_α_eV_Å": 0}, "structure": {"cell": {"a": 7.44, "b": 3.752, "c": 10.777, "beta": 110.42}, "sites": [["Li", "2e", 0.1936, 0.25, 0.0867], ["Tl", "2e", 0.7912, 0.25, 0.2852], ["Ag", "2e", 0.6214, 0.25, 0.6451], ["Cl", "2e", 0.015, 0.25, 0.8588], ["Cl", "2e", 0.2479, 0.25, 0.4712], ["Cl", "2e", 0.5677, 0.25, 0.8644]], "relaxed_in": "r²SCAN+rVV10", "starting_structure": "a calculated one from the Alexandria database"}, "ground_state": {"method": "r²SCAN+rVV10", "program": "dft", "energy_above_hull_meV_per_atom": 53, "magnetic_order": "none"}, "notes_on_the_results": {"notes": ["Without the coupling, neither edge is a threefold level that lies clear of the other bands, so no split-off energy is given.", "The remaining notes are on the crystal's structure and ground state.", "The crystal's relaxation moved far from the starting structure."]}, "run_times": {"this_property": ["r²SCAN single point, 2 runs (12 atoms): 12 s (36 k-points) and 26 s (140 k-points) on 4 vCPUs (Intel Xeon).", "r²SCAN single point with band energies, 2 runs (12 atoms, 36 k-points, bands at 93 k-points): 8 to 10 s each on 16 vCPUs (Intel Xeon).", "r²SCAN single point with band energies (12 atoms, 36 k-points, bands at 44 k-points): 23 s on 4 vCPUs (Intel Xeon).", "r²SCAN+SOC single point with band energies (12 atoms, 36 k-points, with a search for the band edges over many further k-points): 19 s on 16 vCPUs (Intel Xeon).", "Together these used 14 vCPU-minutes."]}}